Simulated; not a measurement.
{"material": "amorphous SiO₂/largely crystalline HfO₂ with an oxide layer of 75% Nb and 25% Mg", "family": "dipole layers between amorphous silica and largely crystalline hafnia", "design": {"dopant": "Mg", "codopant": "Nb", "share": 75}, "added_cations_1e14_per_cm2": {"Mg": 1.81, "Nb": 5.44}, "method": "Learned potentials made this structure. NEP89 quenched the two films, and PET-MAD relaxed them, and then, with every mass set to 25 u, melted the middle of the stack at 5000 K, held it at 3200 K for 4.5 ps, cooled it to 1400 K in 9 ps and then to 100 K, and relaxed it. r²SCAN at 500 eV (PAW, Γ point, dipole correction) then relaxed it for up to 12 steps, towards 0.12 eV/Å. Atoms tagged 0 stayed where the potentials put them, and those tagged 2 moved as one body. The undoped stacks' and crystalline oxides' values were calculated beforehand in the DFT code, with the same PAW files. A threshold shift is the vacuum step of a blank, which is the same stack with a layer of HfO₂, less this stack's.", "check_against_measurements": "This method missed its check: for six elements, differences between mean shifts were 0.32 V off, where 0.25 was allowed and predicting no change gives 0.44. That supports a large change's direction, and not its size. The other quantities are unchecked. No measured shift was compared for Nb.", "limits": "There is no silicon channel, gate metal or fixed charge, and the layer was put at the interface by hand. The potentials have no explicit long-range electrostatics. PET-MAD's energies favour large dipoles more than r²SCAN's do, so it probably exaggerates differences between layers. The slab's free faces can set its gap. The melt's height is fixed by an assumed volume for each oxide, which the added thickness mostly repeats.", "note": "This is one small glass. Its step scatters from glass to glass by 0.6 to 1.2 V, depending on the layer, so only the mean of many is a prediction. A state's shares are as the DFT code divides it among the atoms, and another division would give other shares.", "zero_of_the_shifts": "The blank only adds HfO₂ to HfO₂, which should shift nothing, yet its vacuum step lies 0.26 ± 0.05 V from that of the stack with no layer, for an unknown cause. So the zero of these shifts is unsure by about that much, and those from the blank were mostly more negative than the measured ones. This layer's mean shift is negative from the blank and positive from the stack with no layer, so the calculation doesn't show which way it moves a threshold.", "threshold_shift_of_all_cells_V": {"mean": -0.23, "standard_error": 0.07, "cells": 128, "mean_from_the_stack_with_no_layer": 0.035}, "r2SCAN": {"vacuum_step_hafnia_less_silica_eV": -1.162, "slab_gap_eV": 3.381, "highest_filled_state_shares": {"O": 0.94, "Si": 0.0, "Hf": 0.05, "Nb": 0.01, "Mg": 0.0}, "lowest_empty_state_shares": {"O": 0.31, "Si": 0.0, "Hf": 0.05, "Nb": 0.63, "Mg": 0.01}, "threshold_shift_V": -0.431, "largest_force_left_eV_per_angstrom": 0.08, "dopants": {"Mg": {"effective_coordination_number": 4.21, "oxygen_bond_angstrom": 2.001, "share_of_its_oxygens_on_Si": 0.11, "share_of_its_oxygens_on_Hf": 0.56}, "Nb": {"effective_coordination_number": 4.64, "oxygen_bond_angstrom": 1.925, "share_of_its_oxygens_on_Si": 0.2, "share_of_its_oxygens_on_Hf": 0.56}}, "Si_O_Si_bridges": 45, "oxygens_on_one_Si": 6, "O_O_bonds": 0}, "structure_from_the_learned_potentials": {"cell_angstrom": [10.5, 10.5, 29.0], "elements": "O O O Si O O Si O O Si Si Si O O Si Si O Si O Si O Si Si Si O O Si O Si O O O Si Si O O Si O O Si O O Si O O O O O O O O O O Si O Si Si O O Si O O O O O O O O Si O O O O O O O Hf Hf Hf Hf Hf Hf O Hf O Hf O O O O Hf O Hf O O O Hf O O Hf O O O O O O Hf Hf O O O O Hf Hf O O O O O O O O O O Hf O O O O O Hf Hf Hf Hf O Hf O Hf O O O O O Hf O O O O Nb O O O O O O O O Nb Nb O O Mg O O Mg Nb Nb Nb O", "tags": "1001000010000011101111011111001000101000010000101111001100011000011101012112222121111112122211222211221111112121212121112122212122112222121212211111111111111111111111111", "positions_angstrom": [[1.69, 10.193, 12.708], [1.394, 6.51, 7.276], [8.62, 4.161, 5.019], [9.82, 7.678, 10.883], [8.257, 10.079, 8.558], [5.277, 7.773, 5.49], [3.845, 8.242, 6.058], [9.301, 0.424, 6.457], [6.558, 10.203, 10.585], [4.896, 7.31, 8.769], [1.675, 0.043, 8.644], [8.517, 4.153, 8.147], [9.757, 8.275, 7.19], [2.667, 0.768, 7.607], [8.107, 10.281, 10.153], [7.172, 2.416, 10.908], [7.793, 3.764, 11.609], [6.628, 7.547, 6.344], [5.091, 8.329, 9.971], [2.754, 0.214, 11.657], [4.109, 1.993, 9.758], [5.917, 7.112, 13.285], [4.367, 3.67, 6.061], [5.482, 9.223, 11.229], [8.985, 9.061, 10.755], [8.859, 6.465, 11.434], [8.871, 4.866, 11.086], [0.502, 7.917, 11.984], [2.022, 5.938, 5.894], [6.277, 7.185, 7.911], [4.97, 7.222, 14.628], [3.202, 4.806, 5.927], [3.911, 0.792, 6.597], [8.727, 9.536, 7.108], [6.535, 2.684, 9.397], [3.847, 7.892, 7.662], [0.666, 9.046, 13.163], [3.892, 2.138, 5.639], [4.679, 3.568, 7.651], [0.535, 7.675, 7.997], [0.061, 2.708, 6.188], [10.341, 4.336, 11.596], [7.195, 4.681, 5.689], [7.486, 8.92, 6.277], [1.434, 8.998, 8.24], [0.747, 5.16, 5.177], [9.705, 9.734, 13.277], [3.81, 9.864, 5.816], [10.496, 7.212, 9.476], [8.366, 1.295, 10.746], [6.192, 8.488, 12.486], [3.142, 1.734, 12.088], [7.202, 4.192, 7.227], [10.064, 4.243, 5.838], [5.128, 6.193, 12.219], [3.968, 5.601, 11.253], [5.148, 2.332, 8.579], [7.341, 6.294, 5.628], [0.371, 0.977, 8.443], [4.347, 2.452, 11.299], [2.131, 0.077, 10.179], [2.702, 7.331, 5.304], [9.688, 4.899, 7.29], [8.979, 2.593, 8.263], [5.714, 4.137, 5.211], [4.213, 6.07, 9.676], [4.182, 4.024, 11.323], [8.51, 4.917, 9.522], [9.943, 1.676, 7.312], [4.138, 9.893, 11.777], [5.21, 1.019, 7.593], [5.846, 2.054, 11.8], [9.978, 0.865, 23.981], [8.108, 2.007, 17.995], [10.089, 2.379, 16.434], [1.229, 3.259, 21.965], [2.981, 4.676, 22.447], [1.229, 2.013, 23.553], [8.234, 7.258, 23.556], [10.152, 5.628, 18.706], [6.481, 4.677, 22.446], [8.265, 3.17, 19.802], [1.395, 1.683, 18.045], [8.246, 8.736, 19.863], [6.791, 7.349, 19.486], [1.487, 3.025, 16.391], [5.437, 3.826, 15.416], [8.24, 8.507, 21.974], [8.145, 10.027, 18.309], [1.23, 5.786, 22.166], [9.981, 9.922, 22.459], [1.232, 8.508, 21.973], [1.334, 2.846, 19.832], [1.505, 6.6, 19.252], [9.984, 8.554, 23.936], [2.98, 8.556, 23.929], [8.23, 2.011, 23.551], [2.978, 3.308, 23.922], [9.642, 7.33, 19.585], [5.862, 8.042, 16.369], [9.979, 3.307, 23.927], [4.729, 0.538, 22.162], [10.037, 9.729, 20.36], [2.173, 7.045, 16.75], [6.415, 9.782, 20.321], [2.977, 9.229, 20.156], [6.307, 5.644, 18.596], [3.022, 5.611, 18.261], [4.732, 5.79, 22.158], [8.502, 4.441, 15.494], [6.478, 3.307, 23.917], [2.912, 1.798, 20.348], [2.978, 9.924, 22.455], [4.835, 8.483, 19.796], [2.985, 6.113, 23.975], [4.67, 1.397, 18.415], [8.232, 0.534, 22.167], [10.024, 4.396, 20.346], [7.312, 6.715, 16.752], [4.847, 6.348, 17.146], [2.98, 0.868, 23.978], [10.314, 5.941, 13.954], [1.228, 0.536, 22.168], [4.727, 3.264, 21.963], [6.48, 9.925, 22.455], [5.392, 9.276, 17.907], [6.482, 6.114, 23.974], [9.396, 8.009, 15.311], [8.236, 3.258, 21.965], [8.232, 5.787, 22.163], [10.013, 0.926, 17.861], [4.56, 2.801, 19.954], [4.728, 2.014, 23.547], [4.733, 7.26, 23.553], [9.981, 6.112, 23.979], [9.982, 4.674, 22.451], [9.947, 1.937, 19.742], [1.232, 7.259, 23.557], [3.063, 4.404, 16.517], [6.483, 8.556, 23.927], [6.446, 4.459, 20.31], [4.731, 8.512, 21.971], [6.478, 0.867, 23.975], [1.1, 8.489, 19.81], [1.423, 3.75, 14.273], [6.232, 1.486, 16.544], [10.158, 6.331, 16.806], [0.741, 9.157, 17.909], [0.976, 4.972, 13.005], [9.93, 10.291, 16.129], [2.521, 5.79, 12.035], [1.165, 4.237, 18.157], [7.306, 6.497, 13.861], [4.368, 6.593, 19.485], [8.229, 4.767, 18.479], [2.995, 4.327, 20.086], [1.311, 8.513, 14.561], [0.661, 8.034, 16.317], [8.587, 6.204, 15.278], [6.964, 9.233, 15.278], [4.916, 3.96, 18.231], [4.35, 5.474, 15.454], [3.142, 1.912, 15.926], [8.126, 1.251, 14.553], [8.108, 2.609, 15.951], [4.673, 2.688, 16.614], [6.518, 0.74, 18.354], [8.64, 10.062, 14.809], [6.573, 1.888, 19.932]]}, "structure_after_r2SCAN": {"cell_angstrom": [10.5, 10.5, 29.0], "elements": "O O O Si O O Si O O Si Si Si O O Si Si O Si O Si O Si Si Si O O Si O Si O O O Si Si O O Si O O Si O O Si O O O O O O O O O O Si O Si Si O O Si O O O O O O O O Si O O O O O O O Hf Hf Hf Hf Hf Hf O Hf O Hf O O O O Hf O Hf O O O Hf O O Hf O O O O O O Hf Hf O O O O Hf Hf O O O O O O O O O O Hf O O O O O Hf Hf Hf Hf O Hf O Hf O O O O O Hf O O O O Nb O O O O O O O O Nb Nb O O Mg O O Mg Nb Nb Nb O", "tags": "1001000010000011101111011111001000101000010000101111001100011000011101012112222121111112122211222211221111112121212121112122212122112222121212211111111111111111111111111", "positions_angstrom": [[1.66, 10.282, 12.656], [1.394, 6.51, 7.276], [8.62, 4.161, 5.019], [9.774, 7.702, 10.855], [8.257, 10.079, 8.558], [5.277, 7.773, 5.49], [3.845, 8.242, 6.058], [9.301, 0.424, 6.457], [6.496, 10.278, 10.478], [4.896, 7.31, 8.769], [1.675, 0.043, 8.644], [8.517, 4.153, 8.147], [9.757, 8.275, 7.19], [2.667, 0.768, 7.607], [8.072, 10.306, 10.137], [7.165, 2.433, 10.91], [7.79, 3.783, 11.598], [6.628, 7.547, 6.344], [5.044, 8.356, 9.95], [2.752, 0.28, 11.636], [4.108, 2.029, 9.763], [5.892, 7.216, 13.202], [4.367, 3.67, 6.061], [5.456, 9.29, 11.168], [8.903, 9.057, 10.738], [8.825, 6.487, 11.412], [8.856, 4.89, 11.068], [0.465, 7.987, 11.934], [2.022, 5.938, 5.894], [6.277, 7.185, 7.911], [4.906, 7.376, 14.501], [3.202, 4.806, 5.927], [3.911, 0.792, 6.597], [8.727, 9.536, 7.108], [6.537, 2.686, 9.393], [3.847, 7.892, 7.662], [0.614, 9.149, 13.08], [3.892, 2.138, 5.639], [4.679, 3.568, 7.651], [0.535, 7.675, 7.997], [0.061, 2.708, 6.188], [10.342, 4.384, 11.543], [7.195, 4.681, 5.689], [7.486, 8.92, 6.277], [1.434, 8.998, 8.24], [0.747, 5.16, 5.177], [9.674, 9.874, 13.159], [3.81, 9.864, 5.816], [10.473, 7.216, 9.465], [8.352, 1.302, 10.757], [6.215, 8.578, 12.4], [3.14, 1.791, 12.083], [7.202, 4.192, 7.227], [10.064, 4.243, 5.838], [5.125, 6.276, 12.144], [3.959, 5.644, 11.223], [5.148, 2.332, 8.579], [7.341, 6.294, 5.628], [0.371, 0.977, 8.443], [4.351, 2.504, 11.301], [2.142, 0.107, 10.161], [2.702, 7.331, 5.304], [9.688, 4.899, 7.29], [8.979, 2.593, 8.263], [5.714, 4.137, 5.211], [4.216, 6.067, 9.64], [4.196, 4.074, 11.33], [8.487, 4.934, 9.508], [9.943, 1.676, 7.312], [4.127, 9.949, 11.752], [5.21, 1.019, 7.593], [5.842, 2.09, 11.808], [9.913, 1.064, 23.849], [8.044, 2.195, 17.876], [10.047, 2.51, 16.308], [1.164, 3.457, 21.833], [2.916, 4.874, 22.314], [1.164, 2.212, 23.421], [8.17, 7.456, 23.424], [10.096, 5.818, 18.611], [6.416, 4.876, 22.314], [8.198, 3.366, 19.672], [1.338, 1.832, 17.951], [8.18, 8.927, 19.74], [6.719, 7.542, 19.383], [1.441, 3.163, 16.302], [5.335, 3.985, 15.231], [8.175, 8.706, 21.842], [8.086, 10.211, 18.186], [1.166, 5.985, 22.034], [9.917, 10.121, 22.327], [1.167, 8.706, 21.841], [1.275, 3.026, 19.714], [1.444, 6.786, 19.136], [9.92, 8.753, 23.803], [2.915, 8.755, 23.797], [8.165, 2.21, 23.419], [2.913, 3.507, 23.789], [9.58, 7.524, 19.472], [5.769, 8.231, 16.24], [9.914, 3.506, 23.794], [4.664, 0.736, 22.03], [9.971, 9.927, 20.222], [2.085, 7.191, 16.627], [6.349, 9.986, 20.184], [2.909, 9.423, 20.025], [6.245, 5.851, 18.466], [2.96, 5.794, 18.144], [4.667, 5.989, 22.026], [8.419, 4.588, 15.436], [6.413, 3.506, 23.785], [2.869, 2.002, 20.227], [2.913, 10.123, 22.323], [4.767, 8.682, 19.669], [2.92, 6.312, 23.842], [4.617, 1.587, 18.287], [8.167, 0.733, 22.035], [9.961, 4.586, 20.226], [7.24, 6.92, 16.65], [4.775, 6.527, 17.01], [2.915, 1.066, 23.845], [10.282, 6.031, 13.899], [1.163, 0.734, 22.036], [4.662, 3.462, 21.83], [6.415, 10.124, 22.322], [5.333, 9.468, 17.787], [6.417, 6.312, 23.841], [9.352, 8.156, 15.156], [8.171, 3.457, 21.833], [8.168, 5.986, 22.03], [9.95, 1.089, 17.76], [4.516, 3.003, 19.822], [4.664, 2.212, 23.415], [4.668, 7.459, 23.42], [9.916, 6.311, 23.846], [9.917, 4.872, 22.318], [9.878, 2.135, 19.622], [1.167, 7.458, 23.425], [3.004, 4.558, 16.413], [6.418, 8.754, 23.794], [6.37, 4.65, 20.178], [4.666, 8.711, 21.838], [6.413, 1.066, 23.843], [1.036, 8.675, 19.685], [1.393, 3.843, 14.194], [6.187, 1.662, 16.418], [10.07, 6.507, 16.709], [0.694, 9.334, 17.788], [0.948, 5.068, 12.945], [9.82, 10.433, 16.039], [2.511, 5.863, 11.981], [1.088, 4.409, 18.037], [7.261, 6.597, 13.79], [4.301, 6.794, 19.346], [8.169, 4.964, 18.368], [2.936, 4.516, 19.942], [1.271, 8.632, 14.474], [0.585, 8.194, 16.212], [8.533, 6.349, 15.22], [6.904, 9.376, 15.158], [4.88, 4.144, 18.086], [4.264, 5.64, 15.329], [3.093, 2.048, 15.84], [8.075, 1.38, 14.408], [8.08, 2.731, 15.814], [4.624, 2.866, 16.47], [6.459, 0.931, 18.235], [8.583, 10.194, 14.681], [6.523, 2.073, 19.818]]}, "run_times": ["melt and quench of 2 cells with the learned potential PET-MAD, 64 runs (169 atoms): 3,470 to 7,090 s each on 4 vCPUs (AMD EPYC, Intel Xeon).", "r²SCAN relaxation, 128 runs (169 atoms): 114 to 1,054 s each on 16 vCPUs (AMD EPYC, Intel Xeon).", "HSE06 single point, 4 runs (169 atoms): 475 to 845 s each on 16 vCPUs (AMD EPYC, Intel Xeon)."]}